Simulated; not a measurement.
{"formula": "Ca2SiS4", "space_group": "Ama2", "property": "orbital make-up of the electronic states", "method": {"name": "r²SCAN, with Löwdin's projections of the states", "program": "our DFT code", "known_error": "In our tests on 61 crystals, our DFT code and VASP agreed within 0.05 eV on a centre and 1 point on a share nine times in ten, but another choice of orbitals often changes a share by 10 to 60% of itself, and typically moves a centre by 0.1 eV, or by 0.3 for an early metal's d and 0.7 for a metal's p."}, "notes": ["Our DFT code projects the states on free atoms' orbitals, made orthogonal by Löwdin's method, and our own script averages over energy, so counts and shares are approximate.", "A shell's centre is the mean energy of the middle 80% of its filled states, over all its element's atoms, and its marks are the means around their 10% and 90% points. Its count includes its share of the bonds, so a formally empty shell has one too.", "Energies are from the valence-band top, and states are counted down to −17 eV. A shell may have gaps between its marks, so its centre is a mean and needn't be a level. Weight in a distant band can pull a mark far out, and the centre too.", "The shares of the highest filled and the lowest empty state are means over any states that are degenerate with them. Those within 0.3 eV can differ, since a flatter band nearby can outweigh that state.", "The rest of the states lies in shells that aren't named, such as most elements' outer s, or in no orbital, as between the atoms. Most metals' empty p shells aren't projected on, so their neighbours' counts and shares take in part of that weight.", "The empty d shell of Ca is projected on for the shares, and not for the counts.", "The d shell of Ca is wide enough to take in part of the neighbours' states, so its weight in the filled states can be too high.", "The remaining notes are on the crystal's structure and ground state.", "The gap in r²SCAN is typically 20 to 30% too narrow, by our tests."], "caution": "The crystal's structure or ground state is in some doubt; see the notes after the results.", "values": {"filled_shells": {"Si 3p": {"electrons_per_atom": 2.2, "centre_eV": null, "lower_mark_eV": null, "upper_mark_eV": -2.6}, "S 3p": {"electrons_per_atom": 5.0, "centre_eV": -1.91, "lower_mark_eV": -4.5, "upper_mark_eV": -0.5}}, "shares_within_0.3_eV_of_the_valence_band_top_percent": {"S 3p": 90, "Ca 3d": 8, "the rest": 1}, "shares_within_0.3_eV_of_the_conduction_band_bottom_percent": {"Ca 3d": 61, "S 3p": 10, "Si 3p": 5, "the rest": 24}, "shares_of_the_highest_filled_state_percent": {"S 3p": 91, "Ca 3d": 8, "the rest": 1}, "shares_of_the_lowest_empty_state_percent": {"Ca 3d": 54, "S 3p": 10, "Si 3p": 8, "the rest": 28}}, "structure": {"cell": {"a": 9.447, "b": 9.845, "c": 6.836}, "sites": [["Ca", "4a", 0, 0, 0], ["Ca", "4b", 0.25, 0.1885, 0.4451], ["Si", "4b", 0.25, 0.2695, 0.9593], ["S", "4b", 0.25, 0.0787, 0.8093], ["S", "4b", 0.25, 0.4268, 0.7433], ["S", "8c", 0.0671, 0.2739, 0.1395]], "relaxed_in": "r²SCAN", "starting_structure": "a calculated one from the Open Quantum Materials Database"}, "ground_state": {"method": "r²SCAN", "program": "our DFT code", "energy_above_hull_meV_per_atom": 38, "magnetic_order": "none"}, "notes_on_the_results": {"notes": ["Part of Si 3p lies far down, among the s bands, which pull its lower mark down to −12.0 eV, and can pull its centre too, which comes out at −6.62 eV, so neither is given as a value.", "The remaining notes are on the crystal's structure and ground state.", "The crystal lies 38 meV per atom above another structure of this formula, one from the Materials Project in space group Pnma."]}, "run_times": {"this_property": ["Our DFT code, r²SCAN single point with density of states, 2 runs (14 atoms, 75 k-points, 600-point k-mesh for the density of states): 28 to 31 s each on 16 vCPUs (AMD EPYC).", "Of these, the runs added for the analysis of the shells (methods run: r²SCAN) used 8.3 vCPU-minutes.", "Of these, the runs added for the analysis of the band edges (methods run: r²SCAN) used 7.5 vCPU-minutes.", "A calculation may also rest on runs that weren't added for it."]}}